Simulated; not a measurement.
{"formula": "La3Zn2Ge3", "space_group": "Cmcm", "property": "magnetic ground state among collinear orders", "method": {"name": "r²SCAN", "program": "dft", "known_error": "On metals with no moment on V to Ni or in an f shell in our tests, it told rightly whether a magnet has a net moment or is an antiferromagnet in 4 of 7, gave moments to 7 of 18 that have no magnetic order, and made weak magnets' moments several times too large. Its competing phases and elements may have used any of our builds. Put on one zero, their energies agreed within 0.13 meV per atom in nine of ten, but about one magnetic run in fifty ended in another state."}, "notes": ["The moments are spins alone, and a site's is that within a sphere whose radius is about 0.4 of its atom's shortest bond.", "A label such as La1 counts that element's sites, in the structure's order.", "The polarisation is averaged over about 0.1 eV.", "r²SCAN can give a metal moments that are too large, or that the real one lacks, and can choose the wrong order."], "caution": "Some of these results are doubtful; see the notes after them.", "structure": {"cell": {"a": 4.349, "b": 11.721, "c": 14.88}, "sites": [["La", "4c", 0, 0.1433, 0.25], ["La", "8f", 0, 0.4281, 0.1089], ["Zn", "8f", 0, 0.2696, 0.5948], ["Ge", "4c", 0, 0.8488, 0.25], ["Ge", "8f", 0, 0.1325, 0.0459]], "relaxed_in": "r²SCAN", "starting_structure": "a calculated one from the Alexandria database"}, "values": {"magnetic_order": "ferromagnetic", "kind_of_order_is_decided_in_this_method": false, "net_moment_μB_per_formula_unit": 0.9, "magnetisation_T": 0.056, "site_moments_μB": {"La1": 0.14, "La2": 0.08}, "spin_polarisation_at_fermi_level_percent": 6, "list_of_orders": [{"order": "parallel spins", "energy_meV_per_magnetic_atom": 0}, {"order": "no moments", "energy_meV_per_magnetic_atom": 42}]}, "ground_state": {"method": "r²SCAN", "program": "dft", "energy_above_hull_meV_per_atom": 74}, "notes_on_the_results": {"notes": ["By their coarse meshes of k-points, the list's energies can be several meV off.", "The magnetic order is undecided, since a rougher run with opposed spins, which are slight within the atomic spheres, ended near or below parallel spins and wasn't followed up. The values are for the lowest of the other states.", "No state is clearly lower than this one, of those found from seven collinear starts. The list's distances and energies, per La, are from rougher runs with fewer k-points, on the structure relaxed from parallel spins. With the two compared states relaxed and with the full k-points, the best other state lies 40 meV per La higher. One rougher run, whose opposed spins are slight within the atomic spheres, ended 1.0 meV per La below parallel spins, and isn't counted among the other states. So parallel spins may lead by less or not at all."]}}